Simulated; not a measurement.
{"formula": "C8H24AsGaSi2", "space_group": "P-1", "property": "spin–orbit splittings at the band edges", "method": {"name": "r²SCAN with spin–orbit coupling", "program": "dft", "known_error": "In our tests on 11 semiconductors with no atom heavier than tellurium, r²SCAN's split-off energies were typically 5% under the measured ones (in Carrier and Wei, arXiv:cond-mat/0403409), while its gaps are usually too narrow, and its spin splittings have had only one test against measurement (Sakano et al., arXiv:1205.3005)."}, "notes": ["The bands, and so the gap, were made self-consistent with spin–orbit coupling, with no atom moved.", "The crystal has an inversion, which with time reversal keeps every level twofold, so no band's spins are split.", "The remaining notes are on the crystal's structure and ground state.", "In a crystal of molecules, the gap in r²SCAN+rVV10 was typically 35 to 45% narrower than by G₀W₀ in our tests."], "values": {"r²SCAN_gap_without_the_coupling_eV": 4.41, "r²SCAN_gap_with_the_coupling_eV": 4.4, "valence_top_at": "Γ", "conduction_bottom_at": "Γ", "valence_spin_splitting_meV": 0, "valence_spin_splitting_coefficient_α_eV_Å": 0, "conduction_spin_splitting_meV": 0, "conduction_spin_splitting_coefficient_α_eV_Å": 0}, "structure": {"cell": {"a": 8.982, "b": 9.226, "c": 9.559, "alpha": 78.93, "beta": 81.56, "gamma": 66.11}, "sites": [["Ga", "2i", 0.0443, 0.1503, 0.0681], ["Si", "2i", 0.1934, 0.1223, 0.6566], ["Si", "2i", 0.2603, 0.6827, 0.2467], ["C", "2i", 0.1254, 0.1579, 0.4726], ["C", "2i", 0.1291, 0.6638, 0.8546], ["C", "2i", 0.249, 0.2918, 0.6758], ["C", "2i", 0.2741, 0.125, 0.0671], ["C", "2i", 0.2342, 0.4873, 0.2858], ["C", "2i", 0.3175, 0.7245, 0.4111], ["C", "2i", 0.3729, 0.9274, 0.6869], ["C", "2i", 0.4249, 0.6776, 0.1014], ["As", "2i", 0.0165, 0.8874, 0.1687], ["H", "2i", 0.0265, 0.2757, 0.4534], ["H", "2i", 0.0825, 0.0686, 0.454], ["H", "2i", 0.1432, 0.4056, 0.6678], ["H", "2i", 0.0989, 0.6558, 0.7506], ["H", "2i", 0.138, 0.5528, 0.9255], ["H", "2i", 0.1509, 0.4834, 0.3806], ["H", "2i", 0.2254, 0.1581, 0.392], ["H", "2i", 0.1858, 0.466, 0.1967], ["H", "2i", 0.224, 0.7354, 0.4999], ["H", "2i", 0.2982, 0.2739, 0.7784], ["H", "2i", 0.2811, 0.2428, 0.0504], ["H", "2i", 0.2485, 0.6712, 0.8411], ["H", "2i", 0.3228, 0.0618, 0.1698], ["H", "2i", 0.3414, 0.303, 0.5909], ["H", "2i", 0.34, 0.8348, 0.3891], ["H", "2i", 0.3537, 0.0585, -0.0164], ["H", "2i", 0.346, 0.8284, 0.6667], ["H", "2i", 0.3516, 0.3878, 0.3059], ["H", "2i", 0.4095, 0.9007, 0.7961], ["H", "2i", 0.4017, 0.6488, 0.0034], ["H", "2i", 0.4379, 0.7926, 0.0765], ["H", "2i", 0.4304, 0.6265, 0.4459], ["H", "2i", 0.4778, 0.9319, 0.6143], ["H", "2i", 0.4582, 0.4134, 0.8639]], "relaxed_in": "r²SCAN+rVV10", "starting_structure": "a calculated one from the Materials Project"}, "ground_state": {"method": "r²SCAN+rVV10", "program": "dft", "energy_above_hull_meV_per_atom": 69, "magnetic_order": "none"}, "notes_on_the_results": {"notes": ["Without the coupling, neither edge is a threefold level that lies clear of the other bands, so no split-off energy is given."]}, "run_times": {"this_property": ["r²SCAN single point, 2 runs (72 atoms): 11 s (18 k-points) and 17 s (60 k-points) on 16 vCPUs.", "r²SCAN single point with band energies, 2 runs (72 atoms, 18 k-points): 12 s (bands at 7 k-points) and 28 s (bands at 94 k-points) on 16 vCPUs.", "r²SCAN+SOC single point with band energies (72 atoms, 18 k-points, with a search for the band edges over many further k-points): 23 s on 16 vCPUs (AMD EPYC).", "Together these used 24 vCPU-minutes."]}}